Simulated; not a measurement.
{"formula": "KYb(CO3)2", "space_group": "C2/c", "property": "magnetic ordering temperature, exchange couplings and magnons", "method": {"name": "r²SCAN fit to collinear orders' energies, with a classical Monte Carlo", "program": "The DFT code and UppASD 6.0.2", "known_error": "Our tests had too few crystals with such spins to give its error."}, "notes": ["These values belong to the calculated collinear order, which may well not be the real one, and another order would have others.", "The couplings are from the energies of collinear orders, with the relaxed crystal held. 14 runs were made, in cells of up to 40 atoms. The k-meshes have 40 to 84 points.", "The Curie–Weiss temperature is much rougher than an ordering temperature, and can have the wrong sign where couplings compete.", "With the same couplings, quantum spins S would have mean-field and Curie–Weiss temperatures (S + 1)/S times as large as these classical ones.", "The remaining notes are on the crystal's structure and ground state.", "r²SCAN binds trivalent Yb too weakly, by about 0.6 eV for each Yb atom beyond its usual error, and divalent YbCl₂ by 0.4, in our tests against measurement. It also puts Yb's filled 4f levels too high, which narrows the gap of a compound of divalent Yb or closes it.", "Beside the open 4f shell of trivalent Ce, Eu or Yb, the gap in r²SCAN usually opens at the 4f levels, and was 4 to 8 times too narrow in our tests on five oxides.", "r²SCAN can choose the wrong magnetic order, or give one to a crystal that really has none."], "caution": "Some of these results are doubtful; see the notes after them.", "values": {"curie_temperature_K": null}, "structure": {"cell": {"a": 8.372, "b": 9.444, "c": 6.835, "beta": 110.31}, "sites": [["K", "4e", 0, 0.1235, 0.25], ["Yb", "4e", 0, 0.5926, 0.25], ["C", "8f", 0.232, 0.3763, 0.2538], ["O", "8f", 0.0836, 0.3836, 0.104], ["O", "8f", 0.1727, 0.2302, 0.727], ["O", "8f", 0.2309, 0.0196, 0.6184]], "relaxed_in": "r²SCAN", "starting_structure": "a calculated one from the Materials Project"}, "ground_state": {"method": "r²SCAN", "program": "dft", "energy_above_hull_meV_per_atom": 0, "magnetic_order": "ferromagnetic", "kind_of_order_is_decided_in_this_method": false}, "notes_on_the_results": {"notes": ["Because of the f moments of Yb, none of the figures below is given as a value.", "They are fitted to E = −Σ J e·e over pairs of unit vectors, so a positive J favours parallel spins. There are 5 couplings, out to 6.9 Å, which take in those of longer bonds. The fit misses the energies by 0.00 meV per spin, where those energies span 0.59 meV per spin. The spins are Yb 1.0 μB, by the orders' net moments. Spin–orbit coupling is left out, and the functional describes the f moments of Yb badly, so what follows may be far from the truth.", "The chief couplings in meV, each with the first atom's number of such neighbours: Yb–Yb +0.19 (2 at 3.84 Å), −0.01 (2 at 5.30 Å), +0.05 (4 at 6.31 Å), 0.00 (2 at 6.84 Å), −0.04 (2 at 6.93 Å).", "All of one atom's couplings add up to: Yb +0.50 meV.", "In the model this order is stable against every small turn, so no spiral, canting or other order lies lower.", "In a classical Monte Carlo (UppASD) it orders at 1.0 K, against 1.9 K in mean field. The Curie–Weiss temperature is +1.9 K.", "Magnons, by UppASD's linear spin-wave theory without anisotropy: their band is 2.4 meV wide, and the stiffness D of ħω = Dq² is 2.2 meV Å², the geometric mean of three principal values that run from 1.8 to 2.9. That is an exchange stiffness A of 0.01 pJ/m.", "The remaining notes are on the crystal's structure and ground state.", "The magnetic order is undecided, since the lowest states are too close to rank with confidence."]}, "run_times": {"this_property": ["r²SCAN single point, 14 runs (spin-polarised): from 33 s (20 atoms, 84 k-points) to 88 s (40 atoms, 48 k-points) on 16 vCPUs (AMD EPYC), summing to 15 min.", "UppASD, classical Heisenberg Monte Carlo temperature scan with the model's ground state and spin waves (2 spins and 12 couplings per cell, supercells of some thousands of spins): 22 s on 16 vCPUs (AMD EPYC).", "Together these used 4.0 vCPU-hours."]}}